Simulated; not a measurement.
{"series": "added N (1/2 for each (1×1) cell), on bare (100) faces of the class: group IV", "what_changes": "the material, and with it the slab's cell and thickness", "about": "These values are gathered from the members' own records, and the series may have further members that aren't given here. A pair of members is compared in the methods that have both. The methods disagree on it if two put it in opposite orders, each by more than any stated margin, and it's otherwise too close to tell if one is within that margin. Signs are counted likewise. A percentage is null where the mean size is within the margin. Agreement between methods doesn't show that they're right.", "quantities": [{"quantity": "the mean energy of 1/2 N₂(g) → N(surface), in eV", "methods_and_checks": ["r²SCAN+rVV10, on the lowest structures that a search on learned potentials and DFT's relaxations found. A mean or a change counts from the starting surface. RPBE, rev-vdW-DF2 and HSE06 are single points on the r²SCAN+rVV10 structures and lattice, and of those only rev-vdW-DF2 has dispersion. The cell keeps the untreated lattice, so a modified layer can be strained. Energies have no zero-point, thermal or spin–orbit terms, and none is a barrier. Against measurements, r²SCAN+rVV10 overbound atoms on metals by a mean 12% of their bonds (28% for halogens), where RPBE erred by 5%, and its shifts of levels were off by 38%. Both missed our marks. No binding energy was checked on a semiconductor."], "members": [{"member": "bare Ge(100), with buckled dimers (p(2×2)), at 3.1 per nm²", "note": "Back bonds broken in the cell: 7. Added atoms that lie beneath a neighbour: 4. Atoms other than H, N, O, S and halogens that lie over 1.2 Å from the starting places that they best match: 1 Ge (up to 1.7 Å; 1 lifted by over 1.5 Å, and at most 1.5).", "r²SCAN+rVV10": 0.11, "RPBE": 0.48, "rev-vdW-DF2": 0.15, "HSE06": 0.32}, {"member": "bare Si(100), with buckled dimers (p(2×2)), at 3.4 per nm²", "note": "Back bonds broken in the cell: 6. Added atoms that lie beneath a neighbour: 2.", "r²SCAN+rVV10": -1.44, "RPBE": -0.84, "rev-vdW-DF2": -1.3, "HSE06": -1.21}], "agreement": {"margin": 0.03, "all methods": {"on_each_member's_sign": {"agree": 2, "disagree": 0}, "on_each_pair's_order": {"agree": 1, "disagree": 0}}, "RPBE against r²SCAN+rVV10": {"on_each_member's_sign": {"agree": 2, "disagree": 0}, "on_each_pair's_order": {"agree": 1, "disagree": 0}, "mean_difference": 0.485, "mean_absolute_difference_as_percent_of_the_mean_size": 62.6, "mean_absolute_difference_in_changes_between_members_as_percent_of_their_mean_size": 14.8}, "rev-vdW-DF2 against r²SCAN+rVV10": {"on_each_member's_sign": {"agree": 2, "disagree": 0}, "on_each_pair's_order": {"agree": 1, "disagree": 0}, "mean_difference": 0.09, "mean_absolute_difference_as_percent_of_the_mean_size": 11.6, "mean_absolute_difference_in_changes_between_members_as_percent_of_their_mean_size": 6.5}, "HSE06 against r²SCAN+rVV10": {"on_each_member's_sign": {"agree": 2, "disagree": 0}, "on_each_pair's_order": {"agree": 1, "disagree": 0}, "mean_difference": 0.22, "mean_absolute_difference_as_percent_of_the_mean_size": 28.4, "mean_absolute_difference_in_changes_between_members_as_percent_of_their_mean_size": 1.3}}}, {"quantity": "the rise of the vacuum level over the slab's inside, in eV", "methods_and_checks": ["r²SCAN+rVV10, on the lowest structures that a search on learned potentials and DFT's relaxations found. A mean or a change counts from the starting surface. RPBE, rev-vdW-DF2 and HSE06 are single points on the r²SCAN+rVV10 structures and lattice, and of those only rev-vdW-DF2 has dispersion. The cell keeps the untreated lattice, so a modified layer can be strained. Energies have no zero-point, thermal or spin–orbit terms, and none is a barrier. Against measurements, r²SCAN+rVV10 overbound atoms on metals by a mean 12% of their bonds (28% for halogens), where RPBE erred by 5%, and its shifts of levels were off by 38%. Both missed our marks. No binding energy was checked on a semiconductor. A rebuilt layer's shift of levels depends on the structure that its search ended in, which all the methods share. In 76 such layers a second search moved it by a mean 22% (0.24 eV) in r²SCAN+rVV10, and by up to 2 eV, with a change of sign. It moved 78 plain overlayers' shifts by a mean 4%, and seven of those by 0.05 to 0.5 eV."], "members": [{"member": "bare Ge(100), with buckled dimers (p(2×2)), at 3.1 per nm²", "r²SCAN+rVV10": -0.06, "RPBE": -0.05, "rev-vdW-DF2": -0.03, "HSE06": -0.06}, {"member": "bare Si(100), with buckled dimers (p(2×2)), at 3.4 per nm²", "r²SCAN+rVV10": -0.16, "RPBE": -0.16, "rev-vdW-DF2": -0.13, "HSE06": -0.16}], "agreement": {"margin": 0.03, "all methods": {"on_each_member's_sign": {"agree": 1, "disagree": 0, "too_close_to_tell": 1}, "on_each_pair's_order": {"agree": 1, "disagree": 0}}, "RPBE against r²SCAN+rVV10": {"on_each_member's_sign": {"agree": 2, "disagree": 0}, "on_each_pair's_order": {"agree": 1, "disagree": 0}, "mean_difference": 0.005, "mean_absolute_difference_as_percent_of_the_mean_size": 4.5, "mean_absolute_difference_in_changes_between_members_as_percent_of_their_mean_size": 10.0}, "rev-vdW-DF2 against r²SCAN+rVV10": {"on_each_member's_sign": {"agree": 1, "disagree": 0, "too_close_to_tell": 1}, "on_each_pair's_order": {"agree": 1, "disagree": 0}, "mean_difference": 0.03, "mean_absolute_difference_as_percent_of_the_mean_size": 27.3, "mean_absolute_difference_in_changes_between_members_as_percent_of_their_mean_size": 0.0}, "HSE06 against r²SCAN+rVV10": {"on_each_member's_sign": {"agree": 2, "disagree": 0}, "on_each_pair's_order": {"agree": 1, "disagree": 0}, "mean_difference": 0.0, "mean_absolute_difference_as_percent_of_the_mean_size": 0.0, "mean_absolute_difference_in_changes_between_members_as_percent_of_their_mean_size": 0.0}}}]}